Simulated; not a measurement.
{"formula": "Mn2Sc2O7", "space_group": "Fd-3m", "property": "effective masses", "method": {"name": "r²SCAN+U without spin–orbit coupling or phonons, as the bare bands' conductivity masses, averaged over each edge's carriers at 300 K", "program": "The DFT code and BoltzTraP2 26.3.1", "known_error": "We have no test on magnets, whose masses depend strongly on the functional and the U."}, "notes": ["The distance to the next band is the least at one k-point, among the states within 0.1 eV of the edge.", "A density-of-states mass is that of one band with both spins which would hold as many carriers.", "The moments are held in their order, which a real crystal may have lost at 300 K. Another order, even of nearly the same energy, can halve or double a heavy mass.", "These masses can depend strongly on the U, and with the same U two codes differed by a quarter in one of our tests. Real carriers in such a crystal may hop as small polarons, which are left out.", "The remaining notes are on the crystal's structure and ground state.", "In our tests on oxides, the gap in r²SCAN with a U missed measured ones by 0.5 eV on average, and was about as often too wide as too narrow.", "r²SCAN+U can choose the wrong magnetic order, or give one to a crystal that really has none."], "caution": "Some of these results are doubtful; see the notes after them.", "values": {"electron_mass_mₑ": 0.99, "electron_density_of_states_mass_mₑ": 0.99, "effective_density_of_conduction_states_at_300_K_per_cm3": 2.5e+19, "conduction_bottom_at": "Γ", "distance_to_the_next_conduction_band_of_its_spin_eV": 0.0, "distance_to_the_conduction_bottom_of_the_other_spin_eV": 1.06, "hole_mass_mₑ": 1.3, "hole_density_of_states_mass_mₑ": 3.0, "effective_density_of_valence_states_at_300_K_per_cm3": 1.3e+20, "valence_top_at": "X", "distance_to_the_next_valence_band_of_its_spin_eV": 0.0, "distance_to_the_valence_top_of_the_other_spin_eV": 0.05}, "structure": {"origin_choice": 2, "cell": {"a": 9.59}, "sites": [["Mn", "16c", 0, 0, 0], ["Sc", "16d", 0.5, 0.5, 0.5], ["O", "8b", 0.375, 0.375, 0.375], ["O", "48f", 0.3351, 0.125, 0.125]], "relaxed_in": "r²SCAN+U (U = 1.7 eV on Mn)", "starting_structure": "a calculated one from the Materials Project"}, "ground_state": {"method": "r²SCAN+U", "program": "dft", "energy_above_hull_meV_per_atom": 0, "magnetic_order": "ferromagnetic"}, "notes_on_the_results": {"notes": ["Two bands of one spin meet at the conduction bottom.", "Two bands of one spin meet at the valence top.", "HSE06 puts the valence top at Γ, so the holes' masses may differ from these."]}, "run_times": {"this_property": ["r²SCAN+U single point with band energies, 6 runs (22 atoms, 6×6×6 k-mesh, spin-polarised): from 15 s (bands at 17 k-points) to 81 s (bands at 320 k-points) on 16 vCPUs, summing to 3.4 min.", "r²SCAN+U single point with band energies (22 atoms, 6×6×6 k-mesh, bands at 1 k-point, spin-polarised): 45 s on 4 vCPUs (AMD EPYC).", "BoltzTraP2, band interpolation and Boltzmann transport (22 atoms, 9 bands, 232 irreducible k-points): 10 s on 4 vCPUs (AMD EPYC).", "Together these used 59 vCPU-minutes."]}}